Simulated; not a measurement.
{"material": "amorphous SiO₂/largely crystalline HfO₂ with an oxide layer of 75% P and 25% Ba", "family": "dipole layers between amorphous silica and largely crystalline hafnia", "design": {"dopant": "P", "codopant": "Ba", "share": 25}, "added_cations_1e14_per_cm2": {"Ba": 1.81, "P": 5.44}, "method": "Learned potentials made this structure. NEP89 quenched the two films, and PET-MAD relaxed them, and then, with every mass set to 25 u, melted the middle of the stack at 5000 K, held it at 3200 K for 4.5 ps, cooled it to 1400 K in 9 ps and then to 100 K, and relaxed it. r²SCAN at 500 eV (PAW, Γ point, dipole correction) then relaxed it for up to 12 steps, towards 0.12 eV/Å. Atoms tagged 0 stayed where the potentials put them, and those tagged 2 moved as one body. The undoped stacks' and crystalline oxides' values were calculated beforehand in the DFT code, with the same PAW files. A threshold shift is the vacuum step of a blank, which is the same stack with a layer of HfO₂, less this stack's. In trials with P alone, no chain of bonds joined the silica to the hafnia in 3 of 16 cells. The shift of such a cell is that of two separate faces with the oxide between them, and not of a bonded gate stack.", "check_against_measurements": "This method missed its check: for six elements, differences between mean shifts were 0.32 V off, where 0.25 was allowed and predicting no change gives 0.44. That supports a large change's direction, and not its size. The other quantities are unchecked. No measured shift was compared for Ba. No measured shift was compared for P.", "limits": "There is no silicon channel, gate metal or fixed charge, and the layer was put at the interface by hand. The potentials have no explicit long-range electrostatics. PET-MAD's energies favour large dipoles more than r²SCAN's do, so it probably exaggerates differences between layers. The slab's free faces can set its gap. The melt's height is fixed by an assumed volume for each oxide, which the added thickness mostly repeats.", "note": "This is one small glass. Its step scatters from glass to glass by 0.6 to 1.2 V, depending on the layer, so only the mean of many is a prediction. A state's shares are as the DFT code divides it among the atoms, and another division would give other shares.", "zero_of_the_shifts": "The blank only adds HfO₂ to HfO₂, which should shift nothing, yet its vacuum step lies 0.26 ± 0.05 V from that of the stack with no layer, for an unknown cause. So the zero of these shifts is unsure by about that much, and those from the blank were mostly more negative than the measured ones.", "threshold_shift_of_all_cells_V": {"mean": -0.817, "standard_error": 0.097, "cells": 127, "mean_from_the_stack_with_no_layer": -0.553}, "r2SCAN": {"vacuum_step_hafnia_less_silica_eV": -1.099, "slab_gap_eV": 4.199, "highest_filled_state_shares": {"Si": 0.0, "O": 0.96, "Hf": 0.02, "Ba": 0.0, "P": 0.02}, "lowest_empty_state_shares": {"Si": 0.0, "O": 0.41, "Hf": 0.58, "Ba": 0.0, "P": 0.0}, "threshold_shift_V": -0.427, "largest_force_left_eV_per_angstrom": 0.105, "dopants": {"Ba": {"effective_coordination_number": 6.55, "oxygen_bond_angstrom": 2.803, "share_of_its_oxygens_on_Si": 0.14, "share_of_its_oxygens_on_Hf": 0.43}, "P": {"effective_coordination_number": 3.9, "oxygen_bond_angstrom": 1.54, "share_of_its_oxygens_on_Si": 0.08, "share_of_its_oxygens_on_Hf": 0.67}}, "Si_O_Si_bridges": 46, "oxygens_on_one_Si": 4, "O_O_bonds": 0}, "structure_from_the_learned_potentials": {"cell_angstrom": [10.5, 10.5, 30.0], "elements": "Si Si O O Si O Si O Si Si O O O O O O Si O O Si O O Si O O O O O Si O O O O Si O O Si Si O O Si O Si Si O O Si Si O O O O O O Si O O O O O O O Si O O Si O Si Si O O Si O O O Hf Hf O Hf Hf O Hf Hf O O O O O O Hf O O O O O O O O O Hf Hf O O O Hf Hf O O O Hf O O O O Hf O Hf O O Hf Hf O Hf Hf Hf Hf O O O O O Hf O Hf O O O O O Hf O O O Hf O Ba O O Ba P O O O P O P O O O P O O O O O O O P P", "tags": "1010111100011110001000011011000000011001111000111010100111000110000100011122122211121221221112212221211211121222212111221211212111222211212111221111111111111111111111111", "positions_angstrom": [[0.628, 3.689, 11.819], [3.743, 7.962, 6.123], [9.802, 7.678, 12.825], [6.683, 7.696, 8.018], [0.146, 6.59, 11.92], [1.319, 8.058, 9.307], [5.583, 8.232, 11.037], [2.706, 5.634, 9.205], [7.82, 4.75, 7.176], [2.595, 2.684, 7.453], [5.491, 1.182, 6.29], [2.749, 0.815, 12.572], [1.714, 7.008, 12.132], [5.448, 0.597, 13.136], [5.951, 9.578, 10.226], [7.615, 5.301, 8.695], [2.109, 6.927, 8.433], [10.08, 1.79, 8.289], [6.278, 6.905, 10.413], [6.416, 6.373, 8.903], [4.412, 10.348, 8.252], [3.906, 3.559, 7.772], [4.159, 0.345, 6.715], [6.105, 8.22, 12.599], [3.974, 7.94, 11.111], [9.396, 4.462, 7.013], [8.653, 1.307, 15.277], [4.502, 1.141, 10.684], [6.806, 7.455, 6.407], [1.114, 6.364, 7.301], [6.284, 1.548, 8.786], [2.072, 2.208, 8.889], [2.573, 7.153, 5.271], [4.028, 4.717, 8.893], [5.128, 5.672, 8.24], [0.032, 3.326, 10.348], [10.195, 8.098, 9.546], [6.64, 1.864, 7.221], [7.368, 5.939, 6.151], [4.342, 2.932, 12.629], [1.167, 0.908, 12.216], [2.182, 4.001, 11.58], [9.564, 9.274, 12.34], [9.496, 8.738, 6.479], [3.752, 9.564, 5.823], [1.523, 3.654, 6.779], [4.293, 1.324, 12.295], [0.595, 2.034, 9.516], [4.496, 4.133, 10.314], [0.493, 5.216, 5.083], [10.444, 5.049, 12.438], [6.892, 3.44, 6.944], [0.553, 2.351, 12.745], [9.544, 8.254, 8.04], [1.056, 6.641, 5.709], [10.07, 6.678, 10.397], [9.6, 9.158, 10.665], [0.84, 0.87, 10.614], [3.296, 7.754, 7.688], [2.926, 1.389, 6.562], [8.011, 1.134, 6.823], [0.38, 10.128, 12.804], [3.768, 4.153, 11.76], [10.473, 7.84, 5.526], [5.292, 7.533, 5.791], [9.605, 1.288, 6.795], [10.063, 10.273, 6.413], [5.308, 0.414, 9.493], [0.107, 3.94, 6.075], [7.954, 8.522, 5.936], [10.096, 2.412, 5.687], [3.306, 7.072, 12.328], [4.523, 2.376, 17.318], [4.304, 8.517, 18.955], [1.87, 4.003, 23.1], [8.589, 0.502, 24.482], [6.857, 2.303, 19.161], [4.588, 7.508, 22.906], [3.343, 0.504, 24.491], [6.004, 2.254, 23.381], [5.841, 0.632, 19.171], [9.461, 0.47, 20.655], [2.154, 9.239, 19.189], [9.84, 4.007, 22.895], [0.421, 2.134, 21.26], [9.839, 0.505, 22.899], [4.639, 2.258, 24.858], [5.914, 6.569, 20.913], [4.588, 0.508, 22.903], [0.756, 5.754, 23.381], [3.111, 9.486, 21.025], [7.9, 6.031, 17.491], [8.415, 2.175, 20.498], [9.837, 7.506, 22.896], [1.869, 7.506, 23.101], [3.327, 0.648, 18.951], [9.887, 2.257, 24.855], [7.447, 9.255, 24.905], [7.446, 5.75, 24.91], [5.18, 9.111, 17.26], [6.003, 9.254, 23.383], [1.854, 6.748, 15.489], [4.143, 7.554, 16.434], [2.196, 2.255, 24.917], [7.235, 8.049, 20.471], [1.747, 2.111, 19.572], [2.892, 3.797, 19.272], [2.197, 9.255, 24.916], [0.713, 0.106, 19.669], [3.341, 7.505, 24.493], [7.118, 0.504, 23.09], [4.589, 4.012, 22.906], [1.868, 0.505, 23.103], [1.955, 7.479, 19.973], [0.756, 2.254, 23.385], [5.761, 2.217, 21.258], [6.982, 0.279, 14.414], [5.706, 9.225, 21.278], [9.888, 9.251, 24.856], [8.592, 7.501, 24.482], [9.777, 3.835, 20.796], [7.445, 2.252, 24.904], [4.587, 0.479, 20.758], [4.043, 7.56, 20.861], [0.755, 9.254, 23.384], [1.672, 5.463, 19.449], [7.119, 4.005, 23.091], [3.391, 5.644, 20.863], [5.701, 3.902, 19.277], [3.205, 2.077, 21.022], [7.115, 7.502, 23.098], [3.341, 4.004, 24.492], [9.887, 5.752, 24.852], [8.592, 4.002, 24.48], [0.525, 5.399, 21.178], [0.465, 3.617, 19.214], [4.638, 5.755, 24.867], [2.729, 6.027, 17.731], [2.195, 5.755, 24.912], [4.327, 3.812, 20.706], [7.567, 2.592, 17.277], [8.468, 4.586, 19.446], [4.64, 9.257, 24.862], [6.001, 5.752, 23.389], [6.502, 2.237, 15.033], [5.547, 4.738, 16.593], [6.009, 6.54, 14.517], [8.527, 9.364, 21.17], [9.669, 6.424, 15.55], [8.847, 5.881, 18.662], [3.91, 7.816, 13.68], [2.036, 1.77, 17.374], [3.923, 0.047, 16.657], [5.464, 7.814, 13.989], [8.73, 6.983, 19.733], [2.624, 7.176, 16.7], [6.987, 10.206, 16.654], [8.281, 9.907, 13.088], [8.56, 0.191, 18.665], [8.071, 9.632, 17.665], [3.979, 5.604, 12.438], [10.33, 5.915, 18.215], [5.784, 9.012, 14.928], [9.105, 8.821, 16.98], [6.992, 8.707, 18.473], [8.42, 3.921, 15.356], [1.973, 8.438, 17.344], [3.49, 1.316, 17.449], [7.882, 2.571, 15.732]]}, "structure_after_r2SCAN": {"cell_angstrom": [10.5, 10.5, 30.0], "elements": "Si Si O O Si O Si O Si Si O O O O O O Si O O Si O O Si O O O O O Si O O O O Si O O Si Si O O Si O Si Si O O Si Si O O O O O O Si O O O O O O O Si O O Si O Si Si O O Si O O O Hf Hf O Hf Hf O Hf Hf O O O O O O Hf O O O O O O O O O Hf Hf O O O Hf Hf O O O Hf O O O O Hf O Hf O O Hf Hf O Hf Hf Hf Hf O O O O O Hf O Hf O O O O O Hf O O O Hf O Ba O O Ba P O O O P O P O O O P O O O O O O O P P", "tags": "1010111100011110001000011011000000011001111000111010100111000110000100011122122211121221221112212221211211121222212111221211212111222211212111221111111111111111111111111", "positions_angstrom": [[0.584, 3.655, 11.8], [3.743, 7.962, 6.123], [9.757, 7.639, 12.744], [6.683, 7.696, 8.018], [0.107, 6.556, 11.843], [1.316, 8.055, 9.298], [5.554, 8.223, 10.965], [2.704, 5.631, 9.2], [7.82, 4.75, 7.176], [2.595, 2.684, 7.453], [5.491, 1.182, 6.29], [2.675, 0.799, 12.546], [1.665, 7.002, 11.971], [5.325, 0.47, 13.068], [5.949, 9.585, 10.2], [7.615, 5.301, 8.695], [2.109, 6.927, 8.433], [10.08, 1.79, 8.289], [6.3, 6.899, 10.404], [6.416, 6.373, 8.903], [4.412, 10.348, 8.252], [3.906, 3.559, 7.772], [4.159, 0.345, 6.715], [6.06, 8.21, 12.52], [3.955, 7.88, 10.972], [9.396, 4.462, 7.013], [8.548, 1.227, 15.154], [4.448, 1.134, 10.651], [6.806, 7.455, 6.407], [1.114, 6.364, 7.301], [6.284, 1.548, 8.786], [2.072, 2.208, 8.889], [2.573, 7.153, 5.271], [4.028, 4.717, 8.893], [5.128, 5.672, 8.24], [-0.001, 3.319, 10.32], [10.193, 8.079, 9.524], [6.64, 1.864, 7.221], [7.368, 5.939, 6.151], [4.304, 2.888, 12.613], [1.096, 0.886, 12.203], [2.147, 3.907, 11.539], [9.529, 9.238, 12.283], [9.496, 8.738, 6.479], [3.752, 9.564, 5.823], [1.523, 3.654, 6.779], [4.214, 1.282, 12.264], [0.592, 2.033, 9.512], [4.484, 4.093, 10.296], [0.493, 5.216, 5.083], [10.42, 5.031, 12.396], [6.892, 3.44, 6.944], [0.469, 2.323, 12.725], [9.544, 8.254, 8.04], [1.056, 6.641, 5.709], [10.029, 6.642, 10.323], [9.587, 9.141, 10.619], [0.803, 0.855, 10.594], [3.296, 7.754, 7.688], [2.926, 1.389, 6.562], [8.011, 1.134, 6.823], [0.324, 10.094, 12.778], [3.725, 4.094, 11.725], [10.473, 7.84, 5.526], [5.292, 7.533, 5.791], [9.605, 1.288, 6.795], [10.063, 10.273, 6.413], [5.298, 0.422, 9.489], [0.107, 3.94, 6.075], [7.954, 8.522, 5.936], [10.096, 2.412, 5.687], [3.246, 7.034, 12.188], [4.099, 2.234, 16.816], [3.977, 8.384, 18.584], [1.528, 3.892, 22.667], [8.248, 0.391, 24.049], [6.541, 2.184, 18.83], [4.246, 7.397, 22.474], [3.001, 0.393, 24.059], [5.662, 2.143, 22.949], [5.485, 0.527, 18.737], [9.143, 0.356, 20.29], [1.792, 9.097, 18.768], [9.499, 3.895, 22.463], [0.107, 2.025, 20.835], [9.498, 0.394, 22.467], [4.297, 2.146, 24.425], [5.585, 6.394, 20.561], [4.247, 0.397, 22.471], [0.415, 5.643, 22.949], [2.762, 9.351, 20.602], [7.541, 5.936, 17.121], [8.083, 2.064, 20.175], [9.496, 7.394, 22.464], [1.527, 7.395, 22.669], [2.975, 0.499, 18.511], [9.545, 2.146, 24.423], [7.105, 9.144, 24.473], [7.105, 5.639, 24.478], [4.903, 9.031, 16.941], [5.662, 9.143, 22.951], [1.666, 6.644, 15.018], [3.89, 7.424, 16.127], [1.854, 2.143, 24.484], [6.936, 7.89, 20.175], [1.397, 1.974, 19.124], [2.539, 3.653, 18.835], [1.856, 9.144, 24.484], [0.381, -0.043, 19.302], [3.0, 7.393, 24.061], [6.777, 0.393, 22.657], [4.247, 3.901, 22.473], [1.527, 0.393, 22.671], [1.612, 7.343, 19.552], [0.414, 2.143, 22.952], [5.42, 2.096, 20.823], [6.905, 0.204, 14.282], [5.382, 9.1, 20.848], [9.546, 9.139, 24.423], [8.251, 7.39, 24.05], [9.449, 3.711, 20.37], [7.104, 2.141, 24.472], [4.232, 0.338, 20.322], [3.693, 7.422, 20.443], [0.413, 9.142, 22.952], [1.329, 5.332, 19.011], [6.777, 3.893, 22.659], [3.047, 5.509, 20.407], [5.334, 3.752, 18.837], [2.864, 1.932, 20.576], [6.774, 7.391, 22.665], [3.0, 3.893, 24.06], [9.546, 5.64, 24.42], [8.25, 3.89, 24.048], [0.192, 5.276, 20.742], [0.104, 3.475, 18.77], [4.297, 5.644, 24.435], [2.379, 5.88, 17.294], [1.854, 5.644, 24.48], [3.97, 3.679, 20.27], [7.318, 2.586, 16.99], [8.103, 4.476, 19.073], [4.299, 9.146, 24.43], [5.66, 5.641, 22.956], [6.462, 2.228, 14.689], [5.222, 4.58, 16.25], [5.903, 6.41, 14.301], [8.224, 9.237, 20.8], [9.409, 6.298, 15.244], [8.488, 5.762, 18.281], [3.841, 7.8, 13.517], [1.639, 1.55, 16.926], [3.586, -0.129, 16.236], [5.38, 7.718, 13.849], [8.4, 6.864, 19.35], [2.359, 7.051, 16.279], [6.708, 10.245, 16.42], [8.214, 9.841, 12.976], [8.257, 0.121, 18.363], [7.764, 9.559, 17.374], [3.893, 5.563, 12.362], [9.971, 5.786, 17.829], [5.706, 8.858, 14.838], [8.77, 8.762, 16.636], [6.697, 8.624, 18.16], [8.424, 3.832, 15.114], [1.667, 8.293, 16.918], [3.107, 1.145, 16.986], [7.786, 2.533, 15.488]]}, "run_times": ["melt and quench of 2 cells with the learned potential PET-MAD, 64 runs (169 atoms): 2,009 to 7,471 s each on 4 vCPUs (AMD EPYC, Intel Xeon).", "r²SCAN relaxation, 128 runs (169 atoms): 152 to 1,384 s each on 16 vCPUs (AMD EPYC, Intel Xeon).", "HSE06 single point, 4 runs (169 atoms): 619 to 763 s each on 16 vCPUs (AMD EPYC)."]}